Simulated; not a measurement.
{"material": "amorphous Ge₂₂Te₅₅Se₂₃", "nominal_atomic_percent": {"Ge": 22.0, "Se": 23.0, "Te": 55.0}, "how_its_cells_were_made": "A learned potential (a NEP) cooled 6 melts of about 100 atoms (starting temperature 1200 K) at 0.7 K/ps, under 0.3 GPa, and another, PET-MAD, annealed them. VASP, in r²SCAN+rVV10 without spin, then relaxed each glass's atoms and volume at 0 K. The melts were cooled under a load, which was chosen to bring six trial glasses near their measured densities. So fast a quench leaves more disorder than a real glass has, and the composition may really crystallise or unmix.", "cell": "Number 5 of 6. One cell's values scatter about the glass's.", "atoms_in_the_cell": {"Ge": 22, "Se": 23, "Te": 55}, "structure": {"method": "A learned potential's quench, last relaxed in r²SCAN+rVV10 by our DFT code.", "cubic_cell_side_angstrom": 15.033, "positions_angstrom": {"Ge": [[9.29, 0.31, 9.97], [2.6, 3.73, 2.85], [7.3, 3.89, 13.74], [3.33, 12.01, 13.7], [10.41, 9.1, 11.85], [12.61, 7.37, 8.14], [14.59, 9.0, 1.16], [12.66, 3.91, 12.79], [9.99, 2.93, 1.1], [3.78, 13.14, 2.0], [10.02, 11.13, 0.08], [3.01, 8.74, 0.06], [0.82, 1.94, 5.32], [10.6, 12.73, 11.8], [3.51, 0.46, 10.11], [3.89, 13.28, 11.03], [4.99, 5.35, 0.47], [10.87, 14.29, 1.71], [3.7, 12.36, 7.65], [9.64, 5.39, 11.16], [14.34, 7.11, 11.46], [7.37, 12.42, 3.17]], "Se": [[10.84, 5.59, 13.16], [10.31, 1.31, 2.83], [11.78, 12.09, 13.79], [0.85, 9.23, 14.19], [5.27, 12.17, 9.43], [7.4, 4.65, 11.5], [5.34, 11.39, 2.1], [12.37, 13.85, 10.67], [8.67, 14.14, 11.98], [13.18, 5.82, 9.86], [9.77, 10.94, 10.5], [3.44, 6.57, 14.2], [10.35, 4.04, 9.33], [8.86, 2.13, 14.21], [0.74, 4.22, 4.25], [7.35, 5.9, 0.05], [1.95, 12.1, 11.76], [4.81, 15.02, 1.1], [9.4, 7.61, 10.3], [4.55, 10.0, 13.82], [4.95, 13.66, 13.12], [10.36, 7.23, 7.35], [1.97, 12.49, 0.55]], "Te": [[13.84, 11.32, 2.06], [1.54, 8.1, 10.57], [6.64, 0.07, 3.19], [2.97, 5.71, 10.46], [13.81, 6.36, 6.07], [2.42, 13.13, 4.3], [4.86, 3.13, 14.17], [11.05, 2.08, 10.76], [7.76, 4.82, 6.5], [7.28, 1.14, 8.46], [1.92, 2.07, 11.4], [7.14, 9.28, 6.5], [13.07, 9.9, 8.6], [10.74, 13.68, 8.56], [13.04, 9.3, 12.13], [9.84, 4.01, 5.02], [11.13, 10.18, 2.4], [3.24, 1.42, 3.92], [2.99, 9.22, 2.6], [5.24, 6.95, 9.61], [0.32, 14.46, 8.51], [5.26, 2.55, 5.55], [4.57, 5.44, 3.01], [1.07, 9.75, 5.98], [1.6, 0.65, 0.21], [3.74, 3.84, 7.47], [10.65, 12.59, 3.95], [0.85, 7.43, 2.79], [12.38, 7.68, 0.56], [8.0, 13.14, 7.09], [12.93, 2.35, 6.54], [14.71, 0.28, 3.44], [11.33, 6.77, 4.91], [1.57, 11.03, 8.36], [8.63, 4.73, 2.48], [2.69, 5.97, 6.14], [7.84, 7.48, 4.44], [12.91, 5.68, 2.35], [12.07, 0.29, 14.49], [9.03, 8.97, 14.08], [4.63, 11.66, 5.31], [2.95, 15.01, 7.54], [14.64, 2.0, 8.88], [13.42, 10.51, 5.9], [4.31, 8.09, 7.27], [8.14, 9.3, 2.36], [12.86, 14.86, 5.53], [12.58, 2.94, 0.42], [1.78, 3.46, 0.4], [5.61, 1.93, 10.56], [15.01, 0.76, 13.01], [8.5, 13.2, 0.7], [9.55, 10.88, 6.28], [14.86, 5.44, 13.32], [8.76, 0.09, 5.34]]}}, "density": {"method": "The volume that VASP's r²SCAN+rVV10 gave after the learned potential's quench.", "known_error": "It was about 4% under the measured density in 32 chalcogenide glasses and films.", "g_per_cm3": 5.1}, "thermal_conductivity": {"method": "Calculated by the harmonic theory of Allen and Feldman, in r²SCAN+rVV10 without spin, by our plane-wave PAW DFT code. That relaxed the cell's atoms again at its volume, to 0.003 eV/Å, and found its force constants by perturbation theory, at 300 eV and Γ. They were interpolated to 4×4×4 wavevectors, with the long-ranged forces of the Born charges. A mode's diffusivity sums its couplings to the others by the heat flux, and we gave that sum's delta function a Gaussian's standard deviation of 0.29 meV, which is four spacings of the lower half of the modes. The modes have Bose–Einstein statistics, and the structure is frozen at every temperature. Anharmonicity, the long free paths of sound waves, any electrons' heat and a film's interfaces are left out.", "known_error": "It usually reads low, and it failed its check on changes. For about 35 chalcogenide glasses and films at room temperature, it gave a median of about 0.75 of the measured value, and 0.6 to 1.15 for eight in ten. Most bulk selenides read about 0.7, as did Ge₂Sb₂Te₅, the best-measured film, while one laboratory's films and two Te-rich glasses mostly read high. It followed the changes among bulk Ge–Ga–Se glasses, but among like tellurides it did worse than assuming none. Other temperatures are unchecked, and many such glasses soften or crystallise below 600 K.", "at_300_k_w_per_m_k": 0.129, "along_x_y_and_z_at_300_k_w_per_m_k": [0.11, 0.139, 0.138], "by_temperature_w_per_m_k": {"100 K": 0.122, "150 K": 0.126, "200 K": 0.128, "250 K": 0.128, "300 K": 0.129, "400 K": 0.129, "500 K": 0.13, "600 K": 0.13}}, "dielectric_response": {"method": "Perturbation theory in r²SCAN+rVV10 by our DFT code, on one shifted k-point, with the ions' part from the harmonic modes at Γ. One soft mode can dominate that part in a cell.", "known_error": "These weren't checked against measurements, and defect levels in a quenched cell's gap can inflate them. In 99 chalcogenide cells the electronic constant was a median 6% above that of a method in VASP, and the static one 9%. In this cell, the program warned that the k-points may be too few for this response.", "electronic_dielectric_constant": 14.6, "static_dielectric_constant": 29.3, "mean_born_charges_e": {"Ge": 2.39, "Se": -1.85, "Te": -0.18}}, "run_times": ["r²SCAN+rVV10 relaxation, perturbation theory with a field and Allen–Feldman sums in our DFT code (100 atoms): 2,900 s on 16 vCPUs (AMD EPYC)."]}